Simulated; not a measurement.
{"formula": "Ca3Cu2Al7", "space_group": "R-3m", "property": "vacancy", "of": {"defect": "Cu vacancy", "charge": 0}, "method": {"name": "r²SCAN supercell, relaxed in a fixed cell", "program": "dft", "known_error": "In 25 pure metals the vacancy's energy was 0.3 eV from the measured one on average and up to 1.1 eV off; no alloy or metallic compound was checked, and of magnetic compounds only two oxides, whose O vacancies were 0.3 and 0.9 eV too high."}, "notes": ["It is in a supercell of 48 atoms that repeats every 10.7 Å.", "In the compound the chemical potential of Cu is at most its element's, and wherever it is lower, the vacancy costs less by as much."], "values": {"formation_energy_with_its_atom_put_in_its_element_eV": 0.95, "the_same_with_no_atom_moved_eV": 0.98, "element_as": "fcc Cu (space group Fm-3m)", "change_of_net_moment_muB": 0.0}, "structure": {"cell": {"a": 5.556, "c": 25.656}, "sites": [["Ca", "3a", 0, 0, 0], ["Ca", "6c", 0, 0, 0.1431], ["Cu", "6c", 0, 0, 0.3349], ["Al", "3b", 0, 0, 0.5], ["Al", "18h", 0.1649, 0.8351, 0.2566]], "relaxed_in": "r²SCAN", "starting_structure": "a calculated one from the Materials Project"}, "ground_state": {"method": "r²SCAN", "program": "dft", "energy_above_hull_meV_per_atom": 3, "magnetic_order": "none"}, "notes_on_the_results": {"notes": ["Relaxing moves the nearest atoms: 6 Al by 0.04 Å inwards on average.", "A learned potential (PET-OMat) gave DFT its first guess, and found no other low minimum by pushing the atoms around this vacancy."]}, "run_times": {"this_property": ["The learned potential PET-OMat, relaxations of a supercell with a vacancy (47 atoms, 1 defect position): 40 s on 16 vCPUs (AMD EPYC).", "r²SCAN relaxation in a fixed cell, 2 runs (3×3×3 k-mesh, 4 steps): 58 s (48 atoms) and 1.7 min (47 atoms) on 4 vCPUs (Intel Xeon).", "r²SCAN single point, 6 runs: from 8 s (12 atoms, 108 k-points) to 3.7 min (47 atoms, 196 k-points) on 4 vCPUs, summing to 12 min.", "Together these used 68 vCPU-minutes.", "Its runs, timed or not, include those on the perfect crystal, but not any shared ones behind its element's energy."]}}